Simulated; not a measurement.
{"formula": "Ca2Mg2GeSi", "space_group": "P4mm", "property": "point defect", "of": {"defect": "interstitial H"}, "method": {"name": "r²SCAN supercell at one k-point, searched from several starting structures in PBEsol, corrected for its size, and set against HSE06's band edges", "program": "VASP 6.6.1, with our DFT code for the band edges and the permittivity, and pydefect 0.10.1 for the correction", "known_error": "Hydrogen's levels were 0.07 eV from measured ones on average in eight semiconductors; formation energies were 0.5 eV off for Schottky and Frenkel pairs, nearly all in halides, and a like calculation of neutral oxygen vacancies was 0.8 eV off."}, "notes": ["H₂ is taken as no richer than at 1000 K and 1 bar, and all else is at 0 K.", "Only its likeliest places were calculated, so a lower one may have been missed. Only the nearest neighbours are listed, so longer bonds may be left out."], "caution": "Some of these results are doubtful; see the notes after them.", "values": {"host_band_gap_eV": 0.5, "stable_charges": [0, -1], "transition_levels": [{"charges": "0/-1", "above_valence_band_eV": 0.01, "below_conduction_band_eV": 0.48, "kind": "shallow acceptor"}], "formation_energy_with_fermi_level_at_valence_band_top_eV": {"+1": 1.03, "0": 0.78, "-1": 0.79}, "formation_energy_with_fermi_level_in_mid_gap_eV": 0.54, "growth_for_these_energies": {"favours_the_defect": "most", "chemical_potentials_from_elements_at_0_K_eV": {"H": -0.71}, "in_equilibrium_with": ["H₂ gas at 1000 K and 1 bar"]}}, "structure": {"cell": {"a": 4.391, "c": 7.295}, "sites": [["Ca", "1a", 0, 0, 0], ["Ca", "1b", 0.5, 0.5, 0.3086], ["Mg", "2c", 0.5, 0, 0.6554], ["Ge", "1a", 0, 0, 0.4214], ["Si", "1b", 0.5, 0.5, 0.8853]], "relaxed_in": "r²SCAN", "starting_structure": "a calculated one from the Open Quantum Materials Database"}, "ground_state": {"method": "r²SCAN", "program": "our DFT code", "energy_above_hull_meV_per_atom": 24, "magnetic_order": "none"}, "notes_on_the_results": {"notes": ["Charges from +1 to −1 were calculated, in a supercell of 48 atoms whose images lie 11.4 Å apart. There, at one mean-value k-point, away from Γ, VASP relaxed twelve defect structures with PBEsol, and then, with r²SCAN, the best at each charge that the defect held. A relaxation stops, often at its first step in the second functional, once it is predicted to gain under 4 meV more in the first or 8 meV in the second, and that gain is counted. One that runs out of steps may have up to 50 meV left. The size correction (after Kumagai and Oba) uses a static permittivity of 23 to 27 by axis, from our DFT code's perturbation theory with r²SCAN. That functional gives this crystal a direct gap of only 0.32 eV, so the permittivity is a rough one, from a coarse k-mesh that avoids the points of high symmetry.", "Aligned by the mean electrostatic potential, HSE06's valence-band top lies 0.16 eV below r²SCAN's, and its conduction-band bottom 0.06 eV above r²SCAN's, whose gap is 0.28 eV with the supercell's settings. Unless it is said below, a deep level stays put while those edges move, so its depth changes by that edge's shift.", "The level (0/−1) is shallow: no deeper state of its hole was found by a search that began in PBEsol, and a hydrogen-like model with a calculated band mass of 0.52 free-electron masses binds it by roughly 0.011 eV. No positive state was found to be stable in the gap (though the crossing (+1/−1) lies only 0.12 eV inside the valence band).", "At a charge of −1, it has 4 Ca at 2.29 Å.", "At a charge of +1 it or the atoms near it can rearrange, but the best such structure that was found misses being stable by 0.25 eV where it comes nearest: it has 1 Si at 1.59 Å.", "The remaining notes are on the crystal's structure and ground state.", "In r²SCAN, a gap as narrow as this crystal's is often half the real one, or less."]}, "run_times": {"this_property": ["Our DFT code, r²SCAN single point (6 atoms, 64 k-points): 7 s on 4 vCPUs (Intel Xeon).", "Our DFT code, HSE06 single point with band energies, 6 runs (6 atoms, 108 k-points): from 31 s (bands at 4 k-points) to 97 s (bands at 6 k-points) on 16 vCPUs, summing to 6.1 min.", "Our DFT code, r²SCAN single point with band energies (6 atoms, 128 k-points, bands at 4 k-points): 9 s on 4 vCPUs (Intel Xeon).", "Our DFT code, r²SCAN DFPT permittivity and Born charges with their ground state (6 atoms, 75 k-points): 3.2 min on 4 vCPUs (Intel Xeon).", "Our DFT code, r²SCAN DFPT Γ-point phonons with their ground state (6 atoms, 75 k-points): 10 min on 4 vCPUs (Intel Xeon).", "pydefect, finite-size charge corrections, 12 runs: 2 to 3 s each on 4 vCPUs, summing to 27 s.", "Its runs, timed or not, include those on the perfect crystal, and any on an element, but not those behind its hull of competing phases."]}}